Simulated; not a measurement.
{"material": "amorphous SiO₂/largely crystalline HfO₂ with an oxide layer of La, at 10.9×10¹⁴ cations/cm²", "family": "thinner and thicker dipole layers between amorphous silica and largely crystalline hafnia", "design": {"dopant": "La", "codopant": null, "share": 50, "cations": 12}, "added_cations_1e14_per_cm2": {"La": 10.88}, "method": "Learned potentials made this structure. NEP89 quenched the two films, and PET-MAD relaxed them, and then, with every mass set to 25 u, melted the middle of the stack at 5000 K, held it at 3200 K for 4.5 ps, cooled it to 1400 K in 9 ps and then to 100 K, and relaxed it. r²SCAN at 500 eV (PAW, Γ point, dipole correction) then relaxed it for up to 12 steps, towards 0.12 eV/Å. Atoms tagged 0 stayed where the potentials put them, and those tagged 2 moved as one body. The undoped stacks' and crystalline oxides' values were calculated beforehand in the DFT code, with the same PAW files. A threshold shift is the vacuum step of a blank, which is the same stack with a layer of HfO₂, less this stack's. The blank's layer has as many cations as this one. What HSE06 adds to the blank is taken from a blank with eight. No cell was tested for whether bonds still join the silica to the hafnia.", "check_against_measurements": "At this dose the method failed its check. With La, Al and Y, mean shifts from the blank were 0.37 V off, where predicting no shift gives 0.29, though the three came out in the measured order. From the stack with no layer, which wasn't the check's zero, they were 0.20 V off. The measured values were interpolated or scaled from other doses, and the other elements and quantities are unchecked at this one. Measured with La alone, in other stacks: −55 mV for each 10¹⁴/cm² (Suarez-Segovia et al., IEEE Electron Device Letters), and −0.35 V from a cap of unknown dose (Sato et al., VLSI Symposium 2008).", "limits": "There is no silicon channel, gate metal or fixed charge, and the layer was put at the interface by hand. The potentials have no explicit long-range electrostatics. PET-MAD's energies favour large dipoles more than r²SCAN's do, so it probably exaggerates differences between layers. The slab's free faces can set its gap. The melt's height is fixed by an assumed volume for each oxide, which the added thickness mostly repeats.", "note": "This is one small glass. Its step scatters from glass to glass by 0.6 to 1.2 V, depending on the layer, so only the mean of many is a prediction. A state's shares are as the DFT code divides it among the atoms, and another division would give other shares.", "zero_of_the_shifts": "The blank only adds HfO₂ to HfO₂, which should shift nothing, yet its vacuum step lies 0.41 ± 0.05 V from that of the stack with no layer, for an unknown cause. So the zero of these shifts is unsure by about that much, and those from the blank were mostly more negative than the measured ones.", "threshold_shift_of_all_cells_V": {"mean": -0.911, "standard_error": 0.063, "cells": 128, "mean_from_the_stack_with_no_layer": -0.501}, "r2SCAN": {"vacuum_step_hafnia_less_silica_eV": -0.568, "slab_gap_eV": 4.307, "highest_filled_state_shares": {"O": 0.93, "Si": 0.0, "Hf": 0.03, "La": 0.04}, "lowest_empty_state_shares": {"O": 0.47, "Si": 0.0, "Hf": 0.49, "La": 0.04}, "threshold_shift_V": -1.264, "largest_force_left_eV_per_angstrom": 0.111, "dopants": {"La": {"effective_coordination_number": 5.5, "oxygen_bond_angstrom": 2.417, "share_of_its_oxygens_on_Si": 0.32, "share_of_its_oxygens_on_Hf": 0.6}}, "Si_O_Si_bridges": 41, "oxygens_on_one_Si": 14, "O_O_bonds": 0}, "structure_from_the_learned_potentials": {"cell_angstrom": [10.5, 10.5, 31.0], "elements": "O Si O Si O O O Si Si Si Si O O O O O O O Si O O O O O O O O Si Si O O O Si Si Si Si O O O O O Si O Si Si O O Si O O O Si Si Si O O Si O O O O O O O O O O Si Si O O Si O O O Hf Hf O O O O Hf Hf O O Hf O O O Hf Hf O Hf O O O O O O Hf Hf Hf O Hf Hf O O O O O O O O O Hf Hf Hf O O O O Hf Hf O O O Hf O O Hf O Hf Hf O Hf O O O O Hf O O O O O O La La O O O O O La O La La O O La O La O La La La O O La La O O O O", "tags": "000111001000100001110011001000101100001100001110000111111100111110111110122111221122221221111121112222111211111111122221222222111121212122122222111111111111111111111111111111", "positions_angstrom": [[5.39, 8.342, 5.819], [2.246, 3.444, 5.903], [2.34, 6.485, 7.887], [3.758, 7.784, 10.975], [9.287, 5.017, 10.761], [8.11, 8.386, 18.413], [1.194, 2.421, 5.185], [0.856, 8.887, 6.401], [7.875, 4.533, 10.111], [4.861, 2.137, 6.518], [2.404, 6.354, 6.258], [0.125, 1.775, 7.51], [9.861, 10.052, 10.336], [1.341, 10.381, 5.964], [5.27, 7.155, 8.135], [6.27, 3.005, 6.529], [5.158, 4.375, 8.378], [3.336, 3.756, 10.157], [2.748, 9.92, 12.918], [3.774, 6.63, 14.549], [3.773, 2.955, 5.61], [7.704, 4.504, 8.413], [7.834, 4.901, 13.618], [6.705, 7.258, 13.075], [3.962, 6.274, 5.889], [1.108, 8.76, 7.999], [2.508, 8.114, 10.017], [6.443, 4.4, 7.382], [5.823, 9.786, 6.433], [7.312, 9.922, 5.844], [7.353, 0.45, 10.195], [1.628, 7.661, 5.663], [7.762, 6.138, 12.513], [6.742, 1.76, 10.92], [0.986, 2.712, 8.49], [5.941, 8.342, 8.99], [6.418, 5.698, 6.39], [5.719, 9.681, 8.061], [1.596, 10.354, 11.789], [3.953, 0.392, 13.342], [4.353, 1.982, 8.069], [0.433, 1.247, 6.007], [5.031, 0.62, 5.959], [8.786, 10.09, 6.397], [0.466, 0.737, 10.911], [5.138, 8.388, 10.388], [3.526, 8.578, 12.346], [1.553, 7.498, 8.9], [9.752, 8.802, 6.134], [9.444, 0.815, 5.545], [1.853, 4.984, 5.568], [3.03, 4.797, 11.381], [0.252, 5.14, 10.17], [3.37, 5.064, 14.446], [5.471, 2.288, 17.346], [6.754, 1.343, 15.348], [6.953, 1.669, 16.94], [5.377, 2.32, 10.305], [0.121, 3.906, 9.138], [8.699, 10.322, 8.012], [7.549, 8.483, 9.445], [7.035, 5.588, 11.058], [10.168, 1.638, 11.943], [0.362, 6.621, 9.526], [1.247, 1.624, 9.737], [2.088, 3.343, 7.502], [3.815, 6.183, 11.113], [8.412, 9.92, 9.531], [4.516, 3.124, 9.22], [7.762, 3.013, 10.673], [6.569, 1.409, 12.464], [5.295, 6.881, 6.533], [4.396, 9.829, 17.149], [7.618, 0.569, 25.811], [7.29, 9.319, 23.997], [4.945, 5.888, 21.635], [6.032, 8.787, 17.562], [8.908, 3.857, 21.694], [10.059, 0.574, 25.76], [4.761, 9.325, 23.801], [1.953, 4.715, 15.078], [1.903, 4.133, 19.959], [0.928, 4.068, 24.286], [2.367, 4.067, 25.812], [4.808, 7.573, 25.759], [8.764, 5.819, 25.386], [3.375, 10.41, 21.011], [7.618, 4.068, 25.815], [2.041, 2.318, 23.998], [10.418, 2.389, 21.444], [7.496, 7.571, 20.298], [0.22, 7.508, 15.558], [8.516, 4.335, 18.337], [4.68, 2.317, 20.334], [2.368, 0.568, 25.812], [6.051, 6.181, 20.009], [5.787, 8.943, 19.73], [0.431, 0.507, 22.18], [7.29, 2.32, 23.999], [3.512, 5.818, 25.387], [3.513, 9.317, 25.386], [6.178, 4.07, 24.287], [0.835, 7.682, 22.141], [9.877, 5.615, 21.555], [9.904, 9.202, 21.761], [2.04, 9.319, 23.998], [3.617, 5.081, 20.413], [6.134, 7.616, 22.144], [0.941, 6.024, 20.091], [0.897, 4.216, 22.105], [2.033, 2.313, 20.913], [7.153, 0.298, 17.865], [8.815, 7.335, 21.841], [6.582, 8.577, 15.63], [3.756, 1.672, 21.846], [0.927, 0.569, 24.287], [8.764, 2.319, 25.388], [10.059, 4.074, 25.756], [10.013, 2.326, 23.802], [10.352, 0.314, 17.732], [7.619, 7.568, 25.812], [0.928, 7.569, 24.284], [8.763, 9.318, 25.387], [2.368, 7.567, 25.81], [10.012, 9.328, 23.8], [10.011, 5.828, 23.801], [4.965, 9.235, 21.52], [0.225, 8.984, 19.915], [5.698, 0.58, 22.176], [8.901, 10.397, 18.92], [2.04, 5.817, 23.998], [1.894, 7.768, 20.321], [6.177, 7.569, 24.286], [3.627, 7.661, 21.341], [6.177, 0.568, 24.286], [10.064, 5.025, 17.086], [7.29, 5.818, 24.0], [10.059, 7.574, 25.757], [4.998, 7.078, 17.254], [3.513, 2.318, 25.388], [4.763, 2.324, 23.804], [4.808, 4.073, 25.759], [4.809, 0.57, 25.758], [4.761, 5.827, 23.802], [5.896, 4.204, 22.219], [2.059, 7.775, 18.295], [7.022, 2.44, 21.156], [0.577, 2.454, 16.956], [8.554, 10.159, 13.69], [2.655, 1.471, 16.442], [6.93, 3.687, 19.33], [1.931, 9.422, 14.224], [1.404, 4.996, 11.305], [5.091, 4.693, 18.351], [8.306, 2.529, 17.265], [10.236, 7.245, 17.82], [10.225, 8.775, 13.575], [2.734, 3.476, 18.32], [9.255, 6.832, 12.72], [4.331, 1.977, 15.058], [4.598, 4.314, 15.241], [8.61, 2.088, 13.567], [8.194, 9.542, 20.794], [10.243, 5.234, 14.687], [2.901, 8.176, 16.152], [3.608, 1.107, 18.495], [0.005, 3.464, 19.472], [9.071, 1.396, 20.286], [6.222, 6.202, 15.239], [6.377, 9.614, 13.547], [10.149, 2.96, 14.958], [3.415, 4.375, 12.899], [7.228, 5.275, 17.156], [8.823, 5.99, 19.664]]}, "structure_after_r2SCAN": {"cell_angstrom": [10.5, 10.5, 31.0], "elements": "O Si O Si O O O Si Si Si Si O O O O O O O Si O O O O O O O O Si Si O O O Si Si Si Si O O O O O Si O Si Si O O Si O O O Si Si Si O O Si O O O O O O O O O O Si Si O O Si O O O Hf Hf O O O O Hf Hf O O Hf O O O Hf Hf O Hf O O O O O O Hf Hf Hf O Hf Hf O O O O O O O O O Hf Hf Hf O O O O Hf Hf O O O Hf O O Hf O Hf Hf O Hf O O O O Hf O O O O O O La La O O O O O La O La La O O La O La O La La La O O La La O O O O", "tags": "000111001000100001110011001000101100001100001110000111111100111110111110122111221122221221111121112222111211111111122221222222111121212122122222111111111111111111111111111111", "positions_angstrom": [[5.39, 8.342, 5.819], [2.246, 3.444, 5.903], [2.34, 6.485, 7.887], [3.764, 7.747, 10.999], [9.223, 5.022, 10.736], [7.311, 8.428, 18.206], [1.194, 2.421, 5.185], [0.856, 8.887, 6.401], [7.805, 4.571, 10.098], [4.861, 2.137, 6.518], [2.404, 6.354, 6.258], [0.125, 1.775, 7.51], [9.726, 10.068, 10.35], [1.341, 10.381, 5.964], [5.27, 7.155, 8.135], [6.27, 3.005, 6.529], [5.158, 4.375, 8.378], [3.202, 3.82, 10.057], [2.553, 9.895, 12.771], [3.364, 6.678, 14.233], [3.773, 2.955, 5.61], [7.704, 4.504, 8.413], [7.435, 5.088, 13.471], [6.337, 7.419, 12.85], [3.962, 6.274, 5.889], [1.108, 8.76, 7.999], [2.486, 8.034, 10.056], [6.443, 4.4, 7.382], [5.823, 9.786, 6.433], [7.312, 9.922, 5.844], [7.245, 0.556, 10.001], [1.628, 7.661, 5.663], [7.424, 6.319, 12.367], [6.61, 1.792, 10.814], [0.986, 2.712, 8.49], [5.941, 8.342, 8.99], [6.418, 5.698, 6.39], [5.719, 9.681, 8.061], [1.483, 10.265, 11.586], [3.638, 0.49, 13.181], [4.353, 1.982, 8.069], [0.433, 1.247, 6.007], [5.031, 0.62, 5.959], [8.786, 10.09, 6.397], [0.357, 0.744, 10.88], [5.096, 8.386, 10.353], [3.516, 8.639, 12.308], [1.553, 7.498, 8.9], [9.752, 8.802, 6.134], [9.444, 0.815, 5.545], [1.853, 4.984, 5.568], [2.922, 4.806, 11.336], [0.17, 5.185, 10.113], [2.952, 5.131, 14.308], [4.71, 2.29, 17.086], [6.001, 1.31, 15.103], [6.206, 1.698, 16.678], [5.228, 2.403, 10.318], [0.121, 3.906, 9.138], [8.699, 10.322, 8.012], [7.524, 8.502, 9.463], [6.912, 5.698, 10.871], [10.074, 1.562, 11.988], [0.283, 6.648, 9.424], [1.177, 1.637, 9.745], [2.088, 3.343, 7.502], [3.82, 6.146, 11.18], [8.324, 9.961, 9.509], [4.423, 3.169, 9.187], [7.635, 3.067, 10.703], [6.378, 1.337, 12.307], [5.295, 6.881, 6.533], [3.697, 9.864, 16.806], [6.667, 0.593, 25.533], [6.339, 9.343, 23.72], [4.074, 5.913, 21.35], [5.292, 8.822, 17.334], [8.045, 3.891, 21.4], [9.108, 0.598, 25.482], [3.81, 9.349, 23.524], [1.484, 4.899, 14.85], [1.067, 4.182, 19.705], [-0.024, 4.093, 24.008], [1.416, 4.091, 25.535], [3.857, 7.597, 25.482], [7.812, 5.843, 25.108], [2.502, 10.432, 20.671], [6.667, 4.093, 25.537], [1.089, 2.342, 23.721], [9.555, 2.421, 21.166], [6.638, 7.588, 20.045], [-0.247, 7.621, 15.346], [7.752, 4.384, 18.08], [3.817, 2.345, 20.056], [1.417, 0.592, 25.535], [5.227, 6.174, 19.762], [4.924, 8.963, 19.459], [-0.478, 0.533, 21.909], [6.339, 2.344, 23.721], [2.561, 5.842, 25.11], [2.562, 9.341, 25.108], [5.226, 4.094, 24.01], [-0.083, 7.694, 21.872], [9.013, 5.664, 21.269], [8.99, 9.231, 21.502], [1.089, 9.343, 23.72], [2.767, 5.136, 20.116], [5.242, 7.646, 21.872], [0.108, 6.083, 19.805], [0.019, 4.264, 21.825], [1.162, 2.358, 20.672], [6.398, 0.362, 17.641], [7.916, 7.36, 21.592], [6.061, 8.573, 15.502], [2.878, 1.692, 21.556], [-0.024, 0.593, 24.009], [7.813, 2.343, 25.11], [9.108, 4.098, 25.479], [9.062, 2.35, 23.524], [9.544, 0.357, 17.491], [6.667, 7.592, 25.534], [-0.023, 7.593, 24.007], [7.812, 9.342, 25.109], [1.416, 7.591, 25.533], [9.061, 9.352, 23.523], [9.06, 5.852, 23.523], [4.085, 9.256, 21.241], [-0.681, 9.034, 19.652], [4.786, 0.605, 21.903], [8.125, 10.407, 18.69], [1.089, 5.841, 23.72], [1.031, 7.836, 20.098], [5.226, 7.593, 24.009], [2.753, 7.687, 21.104], [5.226, 0.592, 24.008], [9.308, 5.149, 16.837], [6.339, 5.842, 23.722], [9.108, 7.598, 25.479], [4.266, 7.131, 17.006], [2.562, 2.342, 25.11], [3.811, 2.348, 23.526], [3.857, 4.097, 25.481], [3.858, 0.594, 25.481], [3.81, 5.851, 23.525], [4.973, 4.206, 21.944], [1.266, 7.89, 18.106], [6.16, 2.476, 20.872], [-0.142, 2.491, 16.841], [8.217, 10.261, 13.728], [1.89, 1.483, 16.207], [6.15, 3.677, 19.012], [1.657, 9.391, 14.01], [1.325, 5.12, 11.245], [4.31, 4.719, 18.028], [7.532, 2.627, 16.887], [9.457, 7.341, 17.586], [9.886, 8.943, 13.338], [1.882, 3.488, 18.074], [8.919, 6.985, 12.531], [3.584, 2.075, 14.881], [4.064, 4.418, 15.278], [8.289, 2.09, 13.48], [7.29, 9.592, 20.568], [9.765, 5.378, 14.493], [2.251, 8.075, 15.962], [2.866, 1.066, 18.222], [-0.835, 3.521, 19.183], [8.226, 1.438, 20.01], [5.718, 6.285, 15.0], [5.945, 9.761, 13.521], [9.731, 3.103, 14.774], [3.174, 4.268, 12.85], [6.49, 5.399, 16.971], [7.998, 6.029, 19.413]]}, "run_times": ["melt and quench of 2 cells with the learned potential PET-MAD, 64 runs (174 atoms): 2,395 to 6,739 s each on 4 vCPUs (AMD EPYC, Intel Xeon).", "r²SCAN relaxation, 128 runs (174 atoms): 139 to 1,175 s each on 16 vCPUs (AMD EPYC, Intel Xeon).", "HSE06 single point, 4 runs (174 atoms): 492 to 1,382 s each on 16 vCPUs (AMD EPYC, Intel Xeon)."]}